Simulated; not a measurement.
{"formula": "LaPt2InSi", "space_group": "P4/nmm", "property": "plasma frequency and Fermi velocity", "method": {"name": "r²SCAN", "program": "The DFT code and BoltzTraP2 26.3.1", "known_error": "In our tests on 28 metals, its plasma frequencies missed the measured ones by 13% in the median and were mostly too high, most of all in the magnets Fe and FeSn, at 1.7 and 2.6 times the measured."}, "notes": ["BoltzTraP2 interpolated the bands from 252 irreducible k-points. The sums over the Fermi surface are at 300 K, without spin–orbit coupling. The plasma frequency is Drude's, unscreened. All electrons are taken to have one mean free path λ, which isn't calculated. Correlations that make electrons heavier are left out."], "values": {"plasma_frequency_eV": 4.86, "rms_fermi_velocity_1e5_m_per_s": 5.5, "resistivity_times_mean_free_path_1e-16_ohm_m2": 12.2, "lowest_plasma_frequency_eV": 4.09, "highest_plasma_frequency_eV": 5.2, "resistivity_times_mean_free_path_along_best_axis_1e-16_ohm_m2": 10.6, "resistivity_times_mean_free_path_along_worst_axis_1e-16_ohm_m2": 17.3}, "structure": {"origin_choice": 2, "cell": {"a": 4.339, "c": 10.764}, "sites": [["La", "2c", 0.25, 0.25, 0.2361], ["Pt", "2a", 0.75, 0.25, 0], ["Pt", "2c", 0.25, 0.25, 0.6671], ["In", "2b", 0.75, 0.25, 0.5], ["Si", "2c", 0.25, 0.25, 0.886]], "relaxed_in": "r²SCAN", "starting_structure": "a calculated one from the Open Quantum Materials Database"}, "ground_state": {"method": "r²SCAN", "program": "dft", "energy_above_hull_meV_per_atom": 0, "magnetic_order": "none"}, "notes_on_the_results": {"notes": ["The plasma frequency is 5.20 eV in the ab plane and 4.09 along c, with a root mean square of 4.86. On their own k-mesh, these sums have 0.60 states per eV and atom at the Fermi level.", "The resistivity times λ is 10.6 × 10⁻¹⁶ Ω m² in the ab plane and 17.3 along c, with a harmonic mean of 12.2."]}, "run_times": {"this_property": ["r²SCAN single point with band energies (10 atoms, 256 k-points, bands at 50 k-points): 19 s on 4 vCPUs (AMD EPYC).", "r²SCAN single point with band energies, 4 runs (10 atoms, 256 k-points): from 9 s (bands at 105 k-points) to 17 s (bands at 320 k-points) on 16 vCPUs (AMD EPYC), summing to 53 s.", "BoltzTraP2, band interpolation and Boltzmann transport, 3 runs (10 atoms, 8 bands): from 5 s (50 irreducible k-points) to 6 s (252 irreducible k-points) on 4 vCPUs (AMD EPYC), summing to 17 s.", "Together these used 17 vCPU-minutes."]}}